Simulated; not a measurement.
{"formula": "ZrTi2Te4", "space_group": "C2/m", "property": "magnetic moments under pressure", "method": {"name": "r²SCAN+rVV10, from cells of slightly less and more volume with the shape and atoms relaxed, at 0 K", "program": "dft", "known_error": "In our tests of r²SCAN on three strongly magnetic metals, the net moment's fall with pressure was within 12% of the measured one in two of them, but three times too small in YFe₂, and in 29 crystals whose d ln m/d ln V was 1 or more, another meta-GGA found no magnetic order in half, and typically differed by a factor of two in the rest."}, "notes": ["The values leave out spin–orbit coupling.", "The remaining notes are on the crystal's structure and ground state.", "r²SCAN+rVV10 can give a metal moments that are too large, or that the real one lacks, and can choose the wrong order."], "values": {"log_moment_slope_with_log_volume": 2.56, "hydrostatic_bulk_modulus_GPa": 53.9}, "structure": {"cell": {"a": 14.716, "b": 3.922, "c": 7.135, "beta": 119}, "sites": [["Zr", "2a", 0, 0, 0], ["Ti", "4i", 0.2458, 0, 0.2934], ["Te", "4i", 0.1136, 0, 0.4624], ["Te", "4i", 0.3611, 0, 0.0367]], "relaxed_in": "r²SCAN+rVV10", "starting_structure": "a calculated one from the Alexandria database"}, "ground_state": {"method": "r²SCAN+rVV10", "program": "dft", "energy_above_hull_meV_per_atom": 21, "magnetic_order": "ferromagnetic"}, "notes_on_the_results": {"notes": ["With 2% less and more volume (steps of 0.02 in ln V), and the shape and atoms relaxed, in the same magnetic order, the pressure changes by +1.13 and −1.03 GPa, which is a bulk modulus of 53.9 GPa. Each 1% of volume changes a by 0.31%, b by 0.41% and c by 0.32%, and the angles too.", "The integral of the spin density's size, which is 0.36 μB per atom, changes by −5.46% when squeezed and by +4.78% when stretched, so d ln m/d ln V is 2.56. The net moment changes by −0.137 and +0.116 μB per formula unit."]}, "run_times": {"this_property": ["r²SCAN+rVV10 relaxation in a fixed cell, 9 runs (7 atoms, 512 k-points, spin-polarised): from 22 s (1 step) to 58 s (4 steps) on 16 vCPUs (AMD EPYC), summing to 6.2 min."]}}